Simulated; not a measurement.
{"formula": "Zr7Ir2Te2", "space_group": "Imm2", "property": "orbital make-up of the electronic states", "method": {"name": "r²SCAN, with Löwdin's projections of the states", "program": "our DFT code", "known_error": "In our tests on 61 crystals, our DFT code and VASP agreed within 0.05 eV on a centre and 1 point on a share nine times in ten, but another choice of orbitals often changes a share by 10 to 60% of itself, and typically moves a centre by 0.1 eV, or by 0.3 for an early metal's d and 0.7 for a metal's p."}, "notes": ["Our DFT code projects the states on free atoms' orbitals, made orthogonal by Löwdin's method, and our own script averages over energy, so counts and shares are approximate.", "A shell's centre is the mean energy of the middle 80% of its filled states, over all its element's atoms, and its marks are the means around their 10% and 90% points. Its count includes its share of the bonds, so a formally empty shell has one too.", "Energies are from the Fermi level, and states are counted down to −12 eV, or −17 for Zr 4d, Te 5s and Te 5p. A shell may have gaps between its marks, so its centre is a mean and needn't be a level. Weight in a distant band can pull a mark far out, and the centre too.", "Densities of states are of both spins, and are converged to about 5%, except beside narrow peaks and in dips. Those at the Fermi level are averaged over about 0.1 eV, so beside a steep edge they take in its tail.", "The rest of the states lies in shells that aren't named, such as most elements' outer s, or in no orbital, as between the atoms. Most metals' empty p shells aren't projected on, so their neighbours' counts and shares take in part of that weight.", "These states are calculated without spin–orbit coupling, which would split Ir 5d and Te 5p."], "structure": {"cell": {"a": 3.666, "b": 14.723, "c": 9.055}, "sites": [["Zr", "2a", 0, 0, 0], ["Zr", "4d", 0, 0.1323, 0.4259], ["Zr", "4d", 0, 0.3193, 0.6338], ["Zr", "4d", 0, 0.3495, 0.2645], ["Ir", "4d", 0, 0.2365, 0.9402], ["Te", "2a", 0, 0, 0.6724], ["Te", "2b", 0, 0.5, 0.7683]], "relaxed_in": "r²SCAN", "starting_structure": "a calculated one, made by putting other elements into a structure from the Materials Project or the Crystallography Open Database and relaxing it with the learned potential PET-OMat"}, "values": {"filled_shells": {"Zr 4d": {"electrons_per_atom": 3.1, "centre_eV": -2.13, "lower_mark_eV": -4.9, "upper_mark_eV": -0.3}, "Ir 5d": {"electrons_per_atom": 7.8, "centre_eV": -3.49, "lower_mark_eV": -4.2, "upper_mark_eV": -2.3}, "Te 5s": {"electrons_per_atom": 1.6, "centre_eV": -12.9, "lower_mark_eV": -13.4, "upper_mark_eV": -10.7}, "Te 5p": {"electrons_per_atom": 4.4, "centre_eV": -4.7, "lower_mark_eV": -6.1, "upper_mark_eV": -2.5}}, "states_at_the_fermi_level_per_eV_per_atom": 0.88, "mean_states_per_eV_per_atom_in_ranges_from_the_fermi_level": {"−1.5 to 0 eV": 0.82, "−0.3 to 0 eV": 0.84, "0 to 0.3 eV": 0.91, "0 to 1.5 eV": 0.79}, "shares_at_the_fermi_level_percent": {"Zr 4d": 80, "Ir 5d": 7, "Te 5p": 2, "the rest": 10}, "states_at_the_fermi_level_per_eV_per_atom_of_its_element": {"Zr 4d": 1.11, "Ir 5d": 0.35, "Te 5s": 0.014, "Te 5p": 0.077}}, "ground_state": {"method": "r²SCAN", "program": "our DFT code", "energy_above_hull_meV_per_atom": 35, "magnetic_order": "none"}, "notes_on_the_results": {"notes": ["Within 1.5 eV of the Fermi level the density of states, per eV and atom and averaged over about 0.1 eV, is highest (1.07) at the upper end of that range. Within 1.5 eV of the Fermi level it is lowest (0.62) at the lower end of that range."]}, "run_times": {"this_property": ["Our DFT code, r²SCAN single point with density of states (11 atoms, 11×11×11 k-mesh, 19×19×19 k-mesh for the density of states): 4.6 min on 16 vCPUs (AMD EPYC)."]}}